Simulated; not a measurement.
{"formula": "MgCd4Te5", "space_group": "I-4m2", "property": "point defect", "of": {"defect": "In on Cd's site", "site": ["Cd", "4e", 0, 0, 0.1997]}, "method": {"name": "DD-RSH-CAM supercell at one k-point, with the atoms held where r²SCAN+rVV10 left them after a search in PBEsol, and corrected for its size", "program": "VASP 6.6.1, with our DFT code for the band gap and the permittivities, and pydefect 0.10.1 for the correction", "known_error": "Seventeen donors' levels were 0.19 eV from measured ones on average, but the six deeper than 0.1 eV were 0.4 off and the worst 1.7."}, "notes": ["Charges from +1 to −1 were calculated, in a supercell of 50 atoms whose images lie 10.3 Å apart. There, at one mean-value k-point, away from Γ, VASP relaxed twelve defect structures with PBEsol, and then, with r²SCAN+rVV10, the best at each charge that the defect held. A relaxation stops, often at its first step in the second functional, once it is predicted to gain under 4 meV more in the first or 8 meV in the second, and that gain is counted. One that runs out of steps may have up to 50 meV left. The size correction (after Kumagai and Oba) uses a static permittivity of 9.6 to 9.7 by axis. Of two sites it is on the one that is lowest at a charge of +1, by 0.03 eV in PBEsol. Its other charges were started only there, and on another site its levels may differ.", "VASP then ran DD-RSH-CAM on four of the defect's structures and on the perfect cell, with the atoms held. Those are the states that were stable in r²SCAN or might become so, and the hybrid hasn't tested any other charge. The valence-band top is the perfect cell's highest level, moved by r²SCAN's step from its k-point to the true top, and the gap of 2.3 eV is DD-RSH-CAM's by our DFT code. These values leave out spin–orbit coupling, which narrows the ground state's gap by 0.25 eV. DD-RSH-CAM's share of exact exchange falls from 100% at short range to 15% at long range, which is the inverse of the crystal's electronic permittivity, and is half way between at 0.4 Å.", "The remaining notes are on the crystal's structure and ground state.", "The gap in r²SCAN+rVV10 is typically 20 to 30% too narrow, by our tests.", "With spin–orbit coupling a gap in r²SCAN+rVV10 is usually too narrow, so it needn't be nearer the real one than the gap without."], "caution": "Some of these results are doubtful; see the notes after them.", "structure": {"cell": {"a": 4.602, "c": 32.477}, "sites": [["Mg", "2a", 0, 0, 0], ["Cd", "4e", 0, 0, 0.1997], ["Cd", "4e", 0, 0, 0.4009], ["Te", "2c", 0, 0.5, 0.25], ["Te", "4f", 0, 0.5, 0.0484], ["Te", "4f", 0, 0.5, 0.6494]], "relaxed_in": "r²SCAN+rVV10", "starting_structure": "a calculated one, made by putting other elements into a structure from the Materials Project or the Crystallography Open Database and relaxing it with the learned potential PET-OMat"}, "values": {"host_band_gap_eV": 2.31, "stable_charges": [1, -1], "further_charges_may_be_stable": true, "transition_levels": [{"charges": "+1/-1", "above_valence_band_eV": 2.18, "below_conduction_band_eV": 0.13}]}, "ground_state": {"method": "r²SCAN+rVV10", "program": "our DFT code", "energy_above_hull_meV_per_atom": 1, "magnetic_order": "none"}, "notes_on_the_results": {"notes": ["As the Fermi level rises through the gap, the defect's charge goes from +1 to −1. (+1/−1) lies 2.18 eV above the valence-band top and 0.13 eV below the conduction-band bottom. It takes more than one electron at once, but there the charge 0 lies 0.06 eV higher, so near that a negative U isn't shown.", "Counting from the valence-band top, the study from r²SCAN+rVV10's energies, in HSE06's gap of 1.9 eV, has (+1/0) at 1.78 eV. That puts (+1/0) 0.08 eV below HSE06's conduction-band bottom. That study's energy at a charge of 0 isn't plain r²SCAN's, whose self-interaction tends to spread a carrier. The trapped electron's energy is taken from its orbital, as calculated in the same structure without that carrier. Not all of that study's levels are settled.", "At a charge of +1, it has 4 Te at 2.83 Å, where Cd had 4 Te at 2.82 Å. At a charge of −1, it has 4 Te at 3.04 to 3.70 Å and 3 Cd at 3.26 to 3.28 Å, where Cd had 4 Te at 2.82 Å (of which 1 Te is now 4.44 Å away), and lies 2.0 Å off the site.", "At a charge of −1 it has moved so far that it is really an interstitial beside a vacancy. Only the nearest neighbours are listed, so longer bonds may be left out.", "No starting structure put a second electron into the first one's distortion, so a state with two may lie lower than any here, which would deepen its level or add one."]}, "run_times": {"this_property": ["Our DFT code, r²SCAN DFPT permittivity and Born charges with their ground state (10 atoms, 81 k-points, 200-point k-mesh for the density and further k-points of its own for the field's response): 7.5 min on 4 vCPUs (Intel Xeon 6975P-C).", "Our DFT code, RPA@r²SCAN dielectric matrix at one q-point with its ground state (10 atoms, 9 k-points, 1,435 empty bands, 150 eV screening cutoff): 90 s on 16 vCPUs (AMD EPYC).", "Our DFT code, DD-RSH-CAM single point (10 atoms, 49 k-points): 89 s on 16 vCPUs (Intel Xeon).", "Our DFT code, r²SCAN single point, 2 runs (10 atoms): 7 s (25 k-points) and 15 s (128 k-points) on 4 vCPUs (Intel Xeon Platinum 8488C).", "Our DFT code, r²SCAN single point with band energies, 3 runs (10 atoms): from 10 s (25 k-points, bands at 3 k-points) to 24 s (25 k-points, bands at 49 k-points) on 4 vCPUs, summing to 45 s.", "Our DFT code, HSE06 single point (10 atoms, 25 k-points): 37 s on 16 vCPUs (AMD EPYC).", "Our DFT code, r²SCAN DFPT Γ-point phonons, permittivity and Born charges with their ground state (10 atoms, 49 k-points, 200-point k-mesh for the density and further k-points of its own for the field's response): 3.2 min on 4 vCPUs (AMD EPYC 9R45).", "pydefect, finite-size charge corrections, 19 runs: 2 to 5 s each on 4 vCPUs, summing to 52 s.", "Its runs, timed or not, include those on the perfect crystal, and the semilocal search for the defect's structures."]}}